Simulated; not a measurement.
{"formula": "MgGa2V3O8", "space_group": "C2/m", "property": "magnetic moments under pressure", "method": {"name": "r²SCAN+U (U = 1 eV on V), from cells of slightly less and more volume with the shape and atoms relaxed, at 0 K", "program": "dft", "known_error": "In our tests of r²SCAN on three strongly magnetic metals, the net moment's fall with pressure was within 12% of the measured one in two of them, but three times too small in YFe₂, and in 29 crystals whose d ln m/d ln V was 1 or more, another meta-GGA found no magnetic order in half, and typically differed by a factor of two in the rest."}, "notes": ["The remaining notes are on the crystal's structure and ground state.", "r²SCAN+U can choose the wrong magnetic order, or give one to a crystal that really has none."], "caution": "The crystal's structure or ground state is in some doubt; see the notes after the results.", "structure": {"cell": {"a": 10.276, "b": 5.799, "c": 5.936, "beta": 124.58}, "sites": [["Mg", "2a", 0, 0, 0], ["Ga", "4i", 0.3736, 0, 0.1289], ["V", "2c", 0, 0, 0.5], ["V", "4f", 0.25, 0.25, 0.5], ["O", "4i", 0.2423, 0, 0.2501], ["O", "4i", 0.2465, 0, 0.7441], ["O", "8j", 0.0027, 0.2396, 0.2597]], "relaxed_in": "r²SCAN+U (U = 1 eV on V)", "starting_structure": "a guess, made by putting other elements into another crystal's structure, and relaxing or resizing it with learned potentials"}, "values": {"log_moment_slope_with_log_volume": 0.24, "hydrostatic_bulk_modulus_GPa": 200}, "ground_state": {"method": "r²SCAN+U", "program": "dft", "energy_above_hull_meV_per_atom": 1, "magnetic_order": "antiferromagnetic"}, "notes_on_the_results": {"notes": ["With 2% less and more volume (steps of 0.02 in ln V), and the shape and atoms relaxed, in the same magnetic order, the pressure changes by +4.17 and −3.83 GPa, which is a bulk modulus of 200 GPa. Each 1% of volume changes a by 0.38%, b by 0.34% and c by 0.32%, and the angles too.", "The integral of the spin density's size, which is 0.50 μB per atom, changes by −0.48% when squeezed and by +0.47% when stretched, so d ln m/d ln V is 0.24.", "The remaining notes are on the crystal's structure and ground state.", "The crystal comes out as a metal with its U, which suits insulators: a U favours moments, and an order of charges or orbitals that would open a gap can be missed."]}, "run_times": {"this_property": ["r²SCAN+U relaxation in a fixed cell, 7 runs (28 atoms, 147 k-points, spin-polarised): from 23 s (1 step) to 2.0 min (5 steps) on 16 vCPUs, summing to 7.5 min."]}}